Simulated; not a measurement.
{"formula": "Sr2Pd4SnAs3", "space_group": "P-4m2", "property": "Mössbauer parameters", "of": {"nucleus": "119Sn"}, "method": {"name": "r²SCAN", "program": "dft", "known_error": "In our tests its isomer shifts missed 27 measured ones by 0.12 mm/s on average, and its splittings were typically a quarter off, and too large for tin(II)."}, "notes": ["The parameters are for atoms at rest. Velocities are for the γ ray of 23.87 keV. The splitting has the sign of eQVzz, for the excited level's tabulated quadrupole moment Q of −132 mb (Stone, IAEA, INDC(NDS)-0833, 2021).", "The isomer shift is against CaSnO₃ or SnO₂, from the density at the nucleus by a straight line that is fitted to the measured shifts of 27 sites. How well it ranks similar crystals hasn't been tested.", "Spin–orbit coupling is left out, which can move the gradients at and beside Sn. In our tests it moved some heavy elements' by next to nothing, and Bi's in Bi₂Se₃ by over half."], "structure": {"cell": {"a": 4.417, "c": 10.603}, "sites": [["Sr", "2g", 0, 0.5, 0.2376], ["Pd", "1a", 0, 0, 0], ["Pd", "1b", 0.5, 0.5, 0], ["Pd", "2g", 0, 0.5, 0.6398], ["Sn", "1c", 0.5, 0.5, 0.5], ["As", "1d", 0, 0, 0.5], ["As", "2g", 0, 0.5, 0.8749]], "relaxed_in": "r²SCAN", "starting_structure": "a calculated one from the Alexandria database"}, "values": {"sites": {"Sn": {"isomer_shift_mm_per_s": 2.1, "quadrupole_splitting_mm_per_s": 1.63, "Vzz_1e21_V_per_m2": -19.7, "asymmetry": 0, "Vzz_axis": "along c"}}}, "ground_state": {"method": "r²SCAN", "program": "dft", "energy_above_hull_meV_per_atom": 64, "magnetic_order": "none"}, "notes_on_the_results": {"notes": ["By Löwdin's projections, Sn's valence shell holds 1.42 s and 2.58 p electrons, of which the p orbital along the axis of Vzz holds 1.05 electrons, and the two across it 0.76 each on average. These counts move charge from anions to cations, so they compare only between sites with like neighbours, and to about 0.03 electron. In our tests such counts followed large changes of a gradient, but not always those of about 10%. In a few test crystals an s electron was worth about +3.6 mm/s of shift, and a p electron −0.4."]}, "run_times": {"this_property": ["r²SCAN single point with electric field gradients, 2 runs (10 atoms): 21 s (968 k-points) and 37 s (1,960 k-points) on 16 vCPUs (AMD EPYC).", "r²SCAN single point (10 atoms, 432 k-points): 53 s on 4 vCPUs (Intel Xeon).", "Together these used 19 vCPU-minutes."]}}